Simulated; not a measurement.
{"formula": "Tl3Pu2O7", "space_group": "Cmmm", "property": "plasma frequency and Fermi velocity", "method": {"name": "r²SCAN+rVV10", "program": "The DFT code and BoltzTraP2 26.3.1", "known_error": "In our tests on 28 metals, its plasma frequencies missed the measured ones by 13% in the median and were mostly too high, most of all in the magnets Fe and FeSn, at 1.7 and 2.6 times the measured."}, "notes": ["BoltzTraP2 interpolated the bands from 440 irreducible k-points. The sums over the Fermi surface are at 300 K, without spin–orbit coupling. The plasma frequency is Drude's, unscreened. All electrons are taken to have one mean free path λ, which isn't calculated. Correlations that make electrons heavier are left out.", "In reality an actinide's 5f bands are much changed by spin–orbit coupling and by correlation, which are left out, so these figures are only a rough guide wherever those bands reach the Fermi level.", "These are the figures of the magnetic order that is given, and can change much with that order.", "The remaining notes are on the crystal's structure and ground state.", "A partly filled 5f shell has several states in r²SCAN, and a calculation can end in one that is up to 0.1 eV per atom above the lowest, with another gap and another ranking of the magnetic orders.", "r²SCAN+rVV10 can give a metal moments that are too large, or that the real one lacks, and can choose the wrong order."], "caution": "Some of these results are doubtful; see the notes after them.", "values": {"plasma_frequency_eV": 1.28, "rms_fermi_velocity_1e5_m_per_s": 1.89, "resistivity_times_mean_free_path_1e-16_ohm_m2": 58.9, "lowest_plasma_frequency_eV": 0.04, "highest_plasma_frequency_eV": 1.94, "resistivity_times_mean_free_path_along_best_axis_1e-16_ohm_m2": 26.2, "resistivity_times_mean_free_path_along_worst_axis_1e-16_ohm_m2": null}, "structure": {"cell": {"a": 4.342, "b": 21.432, "c": 4.316}, "sites": [["Tl", "2a", 0, 0, 0], ["Tl", "4i", 0, 0.1885, 0], ["Pu", "4j", 0, 0.4022, 0.5], ["O", "2c", 0.5, 0, 0.5], ["O", "4i", 0, 0.402, 0], ["O", "4j", 0, 0.0977, 0.5], ["O", "4j", 0, 0.3144, 0.5]], "relaxed_in": "r²SCAN+rVV10", "starting_structure": "a calculated one from the Alexandria database"}, "ground_state": {"method": "r²SCAN+rVV10", "program": "dft", "energy_above_hull_meV_per_atom": 156, "magnetic_order": "antiferromagnetic"}, "notes_on_the_results": {"notes": ["The plasma frequency is 1.94 eV along a, 1.08 along c and 0.04 along b, with a root mean square of 1.28. On their own k-mesh, these sums have 0.29 states per eV and atom at the Fermi level.", "The resistivity times λ is 26.2 × 10⁻¹⁶ Ω m² along a, 78.6 along c and 81000 along b, with a harmonic mean of 58.9. A product of over 999 isn't given as a value, since it is only rough, and the k-mesh's noise can make it far too low.", "A plasma frequency under 0.2 eV may be mostly the k-mesh's noise.", "The remaining notes are on the crystal's structure and ground state.", "The crystal's strongest bonds, judged by their lengths, formed layers before its relaxation, and now form a three-dimensional network.", "The ground state's moments on plutonium are the spins alone, without the orbital moments that spin–orbit coupling brings. The real moments on plutonium, and their order, may be quite different, or they may vanish.", "r²SCAN puts the filled 5f levels of plutonium too high and the empty ones too low, which can close a gap. Such salts are usually insulators, so the real crystal may well have a gap."]}, "run_times": {"this_property": ["r²SCAN+rVV10 single point with band energies, 5 runs (12 atoms, 480 k-points, spin-polarised): from 1.7 min (bands at 320 k-points) to 3.2 min (bands at 440 k-points) on 16 vCPUs, summing to 13 min.", "BoltzTraP2, band interpolation and Boltzmann transport, 3 runs (12 atoms, 6 bands): from 3 s (85 irreducible k-points) to 3 s (440 irreducible k-points) on 4 vCPUs (Intel Xeon), summing to 9 s.", "Together these used 3.4 vCPU-hours."]}}